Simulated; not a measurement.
{"material": "amorphous SiO₂/largely crystalline HfO₂ with an oxide layer of Sm, at 10.9×10¹⁴ cations/cm²", "family": "thinner and thicker dipole layers between amorphous silica and largely crystalline hafnia", "design": {"dopant": "Sm", "codopant": null, "share": 50, "cations": 12}, "added_cations_1e14_per_cm2": {"Sm": 10.88}, "method": "Learned potentials made this structure. NEP89 quenched the two films, and PET-MAD relaxed them, and then, with every mass set to 25 u, melted the middle of the stack at 5000 K, held it at 3200 K for 4.5 ps, cooled it to 1400 K in 9 ps and then to 100 K, and relaxed it. r²SCAN in our DFT code at 500 eV (PAW, Γ point, dipole correction) then relaxed it for up to 12 steps, towards 0.12 eV/Å. Atoms tagged 0 stayed where the potentials put them, and those tagged 2 moved as one body. The undoped stacks' and crystalline oxides' values were calculated beforehand in our DFT code, with the same PAW files. A threshold shift is the vacuum step of a blank, which is the same stack with a layer of HfO₂, less this stack's. The learned potential is poor for open 4f shells, so it melted Y in place of Sm, and only the DFT relaxation tells the two apart. There Sm is trivalent, with its 4f electrons held in the core, so their levels are left out of the gap. The blank's layer has as many cations as this one. What HSE06 adds to the blank is taken from a blank with eight. No cell was tested for whether bonds still join the silica to the hafnia.", "check_against_measurements": "At this dose the method failed its check. With La, Al and Y, mean shifts from the blank were 0.37 V off, where predicting no shift gives 0.29, though the three came out in the measured order. From the stack with no layer, which wasn't the check's zero, they were 0.20 V off. The measured values were interpolated or scaled from other doses, and the other elements and quantities are unchecked at this one. No measured shift was compared for Sm.", "limits": "There is no silicon channel, gate metal or fixed charge, and the layer was put at the interface by hand. The potentials have no explicit long-range electrostatics. PET-MAD's energies favour large dipoles more than r²SCAN's do, so it probably exaggerates differences between layers. The slab's free faces can set its gap. The melt's height is fixed by an assumed volume for each oxide, which the added thickness mostly repeats.", "note": "This is one small glass. Its step scatters from glass to glass by 0.6 to 1.2 V, depending on the layer, so only the mean of many is a prediction. A state's shares are as our DFT code divides it among the atoms, and another division would give other shares.", "caution": "Some of these results are doubtful; see the notes after them.", "zero_of_the_shifts": "The blank only adds HfO₂ to HfO₂, which should shift nothing, yet its vacuum step lies 0.41 ± 0.05 V from that of the stack with no layer, for an unknown cause. So the zero of these shifts is unsure by about that much, and those from the blank were mostly more negative than the measured ones.", "threshold_shift_of_all_cells_V": {"mean": -0.687, "standard_error": 0.083, "cells": 125, "mean_from_the_stack_with_no_layer": -0.275}, "r2SCAN": {"vacuum_step_hafnia_less_silica_eV": -1.152, "slab_gap_eV": 3.962, "highest_filled_state_shares": {"Si": 0.0, "O": 0.96, "Hf": 0.02, "Sm": 0.02}, "lowest_empty_state_shares": {"Si": 0.0, "O": 0.41, "Hf": 0.58, "Sm": 0.01}, "threshold_shift_V": -0.569, "largest_force_left_eV_per_angstrom": 0.325, "dopants": {"Sm": {"effective_coordination_number": 5.86, "oxygen_bond_angstrom": 2.372, "share_of_its_oxygens_on_Si": 0.46, "share_of_its_oxygens_on_Hf": 0.66}}, "Si_O_Si_bridges": 37, "oxygens_on_one_Si": 22, "O_O_bonds": 0}, "structure_from_the_learned_potentials": {"cell_angstrom": [10.5, 10.5, 31.0], "elements": "Si O O Si Si O O O O Si O O O Si O Si O Si O O O O Si O Si Si Si Si O O Si O O O Si Si Si Si O O O O Si O O O Si O O O O O O O O Si O O O O O O O O O Si O Si O Si O Si O O O Hf O O Hf O Hf Hf Hf O O Hf Hf O Hf O O O Hf O Hf O O O O O Hf Hf O O Hf O Hf O O O O O O Hf Hf O O Hf O O O O O Hf O Hf O O O Hf O Hf O O O Hf Hf O O Hf O O O O O Sm Sm O Sm O O Sm O O O Sm O O O O O Sm Sm Sm O O O Sm Sm Sm O O O Sm", "tags": "011110101110101011011100011100110011010010000101001111111101111000100001212211212121211222211211112122212211112111122122121122222212211212112121111111111111111111111111111111", "positions_angstrom": [[6.169, 8.598, 8.576], [9.976, 3.178, 9.863], [9.016, 0.773, 10.052], [9.033, 10.068, 11.113], [7.335, 9.936, 15.463], [3.147, 6.063, 6.817], [4.021, 4.648, 19.979], [7.966, 6.501, 6.073], [5.52, 7.945, 9.934], [8.745, 6.224, 12.241], [8.931, 9.615, 15.525], [3.481, 0.656, 8.236], [4.224, 3.594, 11.498], [1.668, 5.991, 7.507], [9.645, 8.74, 10.32], [1.436, 3.488, 6.208], [1.455, 8.877, 13.575], [1.787, 8.116, 14.994], [7.749, 8.847, 8.767], [2.587, 3.013, 15.943], [5.094, 1.277, 10.251], [6.464, 8.841, 14.595], [9.06, 3.06, 6.553], [9.16, 4.525, 7.198], [2.323, 1.757, 8.424], [0.105, 3.844, 11.252], [5.046, 4.464, 12.558], [1.995, 6.393, 10.564], [2.502, 4.258, 5.195], [5.231, 5.897, 5.417], [8.655, 7.712, 9.562], [9.422, 4.778, 11.96], [0.892, 1.212, 8.946], [1.892, 6.64, 8.987], [4.985, 7.102, 11.235], [0.94, 2.953, 15.846], [6.396, 6.218, 6.561], [0.453, 8.444, 12.322], [6.425, 4.864, 7.498], [9.197, 1.808, 7.587], [7.913, 6.104, 13.661], [5.918, 7.503, 7.416], [6.14, 3.351, 6.921], [2.119, 2.193, 6.872], [5.834, 2.175, 7.99], [2.906, 2.691, 9.61], [3.899, 4.96, 5.844], [3.56, 6.424, 10.912], [10.445, 3.09, 5.613], [4.702, 3.563, 6.172], [8.95, 1.225, 17.367], [3.253, 1.122, 11.929], [1.243, 5.022, 10.946], [0.682, 2.691, 12.202], [6.107, 3.515, 13.278], [3.823, 2.173, 10.873], [5.795, 5.767, 11.811], [10.384, 10.028, 12.146], [7.493, 2.953, 6.038], [4.143, 5.237, 13.688], [8.115, 6.792, 10.82], [1.426, 7.743, 11.266], [0.508, 1.497, 15.246], [9.209, 6.753, 8.405], [0.376, 6.528, 6.586], [5.028, 0.92, 8.655], [0.852, 6.79, 15.101], [9.854, 1.72, 9.069], [5.696, 10.062, 8.155], [9.309, 6.097, 6.956], [1.32, 4.409, 7.568], [4.735, 6.09, 19.98], [7.383, 10.25, 23.988], [3.928, 10.068, 17.792], [2.129, 2.514, 25.753], [5.633, 3.886, 24.278], [1.001, 5.76, 20.135], [2.001, 8.0, 21.965], [3.885, 6.469, 25.381], [3.766, 1.937, 19.118], [2.132, 3.884, 24.28], [3.333, 1.035, 16.441], [9.132, 9.136, 24.28], [7.001, 9.65, 19.692], [5.635, 5.324, 25.804], [7.253, 10.452, 21.503], [1.124, 6.138, 22.152], [7.381, 7.724, 23.796], [0.385, 6.471, 25.381], [0.38, 7.723, 23.796], [9.132, 7.765, 25.754], [1.675, 9.034, 19.197], [10.364, 10.469, 16.745], [5.634, 0.074, 25.803], [7.355, 3.203, 21.238], [5.133, 1.864, 16.664], [7.571, 5.142, 20.705], [7.158, 3.276, 18.855], [2.13, 7.764, 25.756], [9.213, 3.757, 22.19], [2.132, 9.135, 24.282], [7.384, 6.471, 25.38], [3.877, 7.723, 23.797], [5.268, 6.652, 21.418], [0.383, 1.221, 25.378], [0.382, 10.248, 23.99], [0.033, 2.219, 21.501], [7.726, 6.962, 16.74], [1.421, 9.107, 16.215], [8.768, 9.158, 22.043], [0.379, 2.472, 23.794], [8.168, 3.882, 16.22], [3.64, 10.229, 20.858], [9.448, 5.404, 20.052], [7.889, 8.504, 18.158], [9.132, 0.074, 25.804], [3.876, 2.472, 23.795], [6.946, 5.244, 17.579], [0.384, 5.0, 23.991], [2.133, 0.073, 25.804], [2.055, 4.351, 22.259], [5.63, 2.516, 25.749], [1.842, 2.4, 20.58], [3.934, 8.4, 21.495], [2.135, 5.323, 25.805], [3.883, 1.222, 25.379], [9.13, 2.516, 25.75], [3.883, 4.999, 23.99], [5.63, 7.765, 25.752], [9.133, 3.886, 24.278], [9.672, 9.256, 18.244], [7.383, 1.222, 25.377], [3.882, 10.248, 23.99], [6.029, 1.534, 20.869], [5.795, 9.114, 22.191], [5.632, 9.136, 24.28], [2.255, 0.489, 19.554], [7.378, 2.475, 23.793], [5.714, 3.784, 22.187], [9.025, 3.036, 17.976], [9.134, 5.324, 25.804], [2.584, 5.75, 17.466], [7.384, 5.001, 23.988], [5.825, 6.33, 18.799], [9.727, 6.535, 21.793], [2.092, 4.168, 18.879], [5.752, 10.17, 12.931], [3.698, 7.358, 19.747], [2.634, 5.288, 15.353], [9.83, 7.374, 12.741], [8.599, 1.444, 21.294], [4.0, 2.734, 21.305], [3.297, 7.548, 15.285], [5.758, 5.091, 16.008], [5.024, 8.115, 12.499], [10.437, 8.758, 20.449], [6.919, 0.778, 14.619], [9.942, 3.35, 19.811], [8.609, 7.384, 19.712], [3.323, 0.436, 14.612], [0.532, 4.246, 14.963], [5.65, 0.872, 18.601], [5.799, 6.766, 14.372], [7.429, 7.136, 21.691], [0.475, 3.348, 17.355], [0.511, 0.332, 20.805], [9.07, 5.24, 18.085], [9.412, 5.743, 15.428], [6.436, 2.877, 15.251], [2.911, 8.034, 17.775], [6.799, 9.865, 17.022], [1.532, 0.895, 17.649], [7.635, 9.96, 11.858], [1.548, 0.947, 13.216]]}, "structure_after_r2SCAN": {"cell_angstrom": [10.5, 10.5, 31.0], "elements": "Si O O Si Si O O O O Si O O O Si O Si O Si O O O O Si O Si Si Si Si O O Si O O O Si Si Si Si O O O O Si O O O Si O O O O O O O O Si O O O O O O O O O Si O Si O Si O Si O O O Hf O O Hf O Hf Hf Hf O O Hf Hf O Hf O O O Hf O Hf O O O O O Hf Hf O O Hf O Hf O O O O O O Hf Hf O O Hf O O O O O Hf O Hf O O O Hf O Hf O O O Hf Hf O O Hf O O O O O Sm Sm O Sm O O Sm O O O Sm O O O O O Sm Sm Sm O O O Sm Sm Sm O O O Sm", "tags": "011110101110101011011100011100110011010010000101001111111101111000100001212211212121211222211211112122212211112111122122121122222212211212112121111111111111111111111111111111", "positions_angstrom": [[6.169, 8.598, 8.576], [9.982, 3.216, 9.791], [9.014, 0.807, 10.058], [9.018, 10.087, 11.097], [7.55, 10.233, 15.326], [3.147, 6.063, 6.817], [4.258, 4.926, 19.908], [7.966, 6.501, 6.073], [5.47, 8.016, 9.912], [8.801, 6.269, 12.214], [9.171, 10.024, 15.329], [3.481, 0.656, 8.236], [4.471, 3.845, 11.126], [1.668, 5.991, 7.507], [9.677, 8.8, 10.266], [1.436, 3.488, 6.208], [1.591, 8.979, 13.452], [2.023, 8.364, 14.908], [7.749, 8.847, 8.767], [2.707, 3.216, 16.096], [5.095, 1.292, 10.239], [6.679, 9.133, 14.479], [9.06, 3.06, 6.553], [9.16, 4.525, 7.198], [2.323, 1.757, 8.424], [0.102, 3.887, 11.173], [5.316, 4.518, 12.316], [2.0, 6.424, 10.563], [2.502, 4.258, 5.195], [5.231, 5.897, 5.417], [8.692, 7.752, 9.543], [9.45, 4.831, 11.889], [0.892, 1.212, 8.946], [1.892, 6.64, 8.987], [4.952, 7.265, 11.25], [1.08, 3.192, 15.776], [6.396, 6.218, 6.561], [0.483, 8.491, 12.312], [6.425, 4.864, 7.498], [9.197, 1.808, 7.587], [7.95, 6.142, 13.603], [5.918, 7.503, 7.416], [6.14, 3.351, 6.921], [2.119, 2.193, 6.872], [5.834, 2.175, 7.99], [2.91, 2.725, 9.573], [3.899, 4.96, 5.844], [3.542, 6.522, 10.99], [10.445, 3.09, 5.613], [4.702, 3.563, 6.172], [9.148, 1.385, 17.474], [3.449, 1.51, 12.045], [1.284, 5.033, 10.93], [0.643, 2.717, 12.106], [6.397, 3.451, 12.792], [3.937, 2.371, 10.8], [5.875, 5.995, 11.767], [10.366, 10.04, 12.134], [7.493, 2.953, 6.038], [4.497, 5.002, 13.642], [8.179, 6.87, 10.823], [1.378, 7.771, 11.21], [0.708, 1.71, 15.216], [9.209, 6.753, 8.405], [0.376, 6.528, 6.586], [5.028, 0.92, 8.655], [1.115, 7.058, 15.182], [9.854, 1.72, 9.069], [5.696, 10.062, 8.155], [9.309, 6.097, 6.956], [1.32, 4.409, 7.568], [4.928, 6.38, 19.944], [7.585, 10.614, 24.024], [4.138, 10.354, 17.725], [2.331, 2.878, 25.789], [5.836, 4.25, 24.314], [1.123, 5.76, 20.078], [2.179, 8.087, 21.851], [4.087, 6.834, 25.417], [3.912, 2.219, 19.083], [2.335, 4.248, 24.316], [3.439, 1.15, 16.322], [9.334, 9.5, 24.316], [7.22, 9.921, 19.615], [5.838, 5.688, 25.84], [7.426, 10.661, 21.431], [1.301, 6.271, 22.029], [7.584, 8.088, 23.832], [0.587, 6.835, 25.417], [0.582, 8.087, 23.832], [9.335, 8.13, 25.79], [1.823, 9.313, 19.083], [10.52, 10.662, 16.735], [5.837, 0.438, 25.839], [7.578, 3.405, 21.608], [5.163, 2.091, 16.444], [7.718, 5.184, 20.662], [7.053, 3.495, 18.27], [2.332, 8.128, 25.792], [9.494, 4.08, 22.243], [2.334, 9.499, 24.318], [7.587, 6.835, 25.416], [4.08, 8.087, 23.833], [5.399, 6.895, 21.423], [0.585, 1.586, 25.414], [0.585, 10.613, 24.026], [0.184, 2.476, 21.456], [7.79, 7.193, 16.606], [1.717, 9.479, 16.049], [8.914, 9.406, 22.04], [0.581, 2.837, 23.83], [8.29, 4.159, 16.002], [3.707, 10.49, 20.934], [9.567, 5.573, 19.951], [7.961, 8.646, 18.089], [9.335, 0.438, 25.84], [4.078, 2.837, 23.83], [6.974, 5.446, 17.474], [0.587, 5.364, 24.027], [2.336, 0.437, 25.84], [2.304, 4.554, 22.283], [5.832, 2.88, 25.785], [1.924, 2.687, 20.474], [4.096, 8.654, 21.516], [2.338, 5.687, 25.841], [4.085, 1.586, 25.415], [9.332, 2.88, 25.786], [4.085, 5.363, 24.026], [5.833, 8.129, 25.788], [9.335, 4.251, 24.314], [9.797, 9.281, 18.04], [7.586, 1.586, 25.413], [4.084, 10.613, 24.026], [6.323, 1.884, 20.848], [5.958, 9.43, 22.203], [5.834, 9.501, 24.315], [2.4, 0.738, 19.533], [7.581, 2.839, 23.829], [5.875, 4.123, 22.287], [9.046, 3.268, 17.825], [9.336, 5.688, 25.84], [2.915, 5.962, 17.399], [7.586, 5.366, 24.024], [6.062, 6.664, 18.795], [9.912, 6.744, 21.72], [2.447, 4.143, 18.592], [5.663, 10.546, 12.893], [3.91, 7.661, 19.726], [2.932, 5.456, 15.254], [9.912, 7.381, 12.814], [8.798, 1.644, 21.612], [4.135, 3.04, 21.343], [3.549, 7.798, 15.117], [5.698, 5.383, 15.988], [4.967, 8.323, 12.469], [10.582, 8.93, 20.408], [7.049, 1.08, 14.552], [9.768, 3.438, 19.773], [8.718, 7.55, 19.671], [3.589, 0.545, 14.482], [0.805, 4.439, 14.796], [5.936, 1.291, 18.425], [5.925, 7.069, 14.311], [7.611, 7.291, 21.741], [0.467, 3.66, 17.206], [0.66, 0.588, 20.762], [9.102, 5.45, 18.018], [9.58, 5.989, 15.367], [6.44, 3.255, 14.988], [3.142, 8.265, 17.685], [7.061, 10.09, 16.903], [1.663, 1.171, 17.646], [7.616, 9.983, 11.802], [1.588, 1.038, 13.151]]}, "notes_on_the_results": {"known_limit": "Where our DFT code holds a lanthanide's 4f shell in the core, it uses pslibrary's PAW files with an added f projector. That projector was set by agreement with VASP, so a repeat in VASP isn't wholly independent. "}, "run_times": ["melt and quench of 2 cells with the learned potential PET-MAD, 64 runs (174 atoms): 2,109 to 6,602 s each on 4 vCPUs (AMD EPYC, Intel Xeon).", "r²SCAN relaxation in our DFT code, 126 runs (174 atoms): 210 to 1,578 s each on 16 vCPUs (AMD EPYC, Intel Xeon).", "HSE06 single point in our DFT code, 4 runs (174 atoms): 785 to 1,140 s each on 16 vCPUs (AMD EPYC, Intel Xeon)."]}